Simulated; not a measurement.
{"material": "amorphous SiO₂/largely crystalline HfO₂ with an oxide layer of Pa, at 3.6×10¹⁴ cations/cm²", "family": "thinner and thicker dipole layers between amorphous silica and largely crystalline hafnia", "design": {"dopant": "Pa", "codopant": null, "share": 50, "cations": 4}, "added_cations_1e14_per_cm2": {"Pa": 3.63}, "method": "Learned potentials made this structure. NEP89 quenched the two films, and PET-MAD relaxed them, and then, with every mass set to 25 u, melted the middle of the stack at 5000 K, held it at 3200 K for 4.5 ps, cooled it to 1400 K in 9 ps and then to 100 K, and relaxed it. r²SCAN at 500 eV (PAW, Γ point, dipole correction) then relaxed it for up to 12 steps, towards 0.12 eV/Å. Atoms tagged 0 stayed where the potentials put them, and those tagged 2 moved as one body. The undoped stacks' and crystalline oxides' values were calculated beforehand in the DFT code, with the same PAW files. A threshold shift is the vacuum step of a blank, which is the same stack with a layer of HfO₂, less this stack's. The blank's layer has as many cations as this one. What HSE06 adds to the blank is taken from a blank with eight. No cell was tested for whether bonds still join the silica to the hafnia.", "check_against_measurements": "At this dose the method failed its check. With La, Al and Y, mean shifts from the blank were 0.165 V off, where predicting no shift gives 0.166, though the three came out in the measured order. From the stack with no layer, which wasn't the check's zero, they were 0.05 V off. The measured values were interpolated or scaled from other doses, and the other elements and quantities are unchecked at this one. No measured shift was compared for Pa.", "limits": "There is no silicon channel, gate metal or fixed charge, and the layer was put at the interface by hand. The potentials have no explicit long-range electrostatics. PET-MAD's energies favour large dipoles more than r²SCAN's do, so it probably exaggerates differences between layers. The slab's free faces can set its gap. The melt's height is fixed by an assumed volume for each oxide, which the added thickness mostly repeats.", "note": "This is one small glass. Its step scatters from glass to glass by 0.6 to 1.2 V, depending on the layer, so only the mean of many is a prediction. A state's shares are as the DFT code divides it among the atoms, and another division would give other shares.", "zero_of_the_shifts": "The blank only adds HfO₂ to HfO₂, which should shift nothing, yet its vacuum step lies 0.21 ± 0.05 V from that of the stack with no layer, for an unknown cause. So the zero of these shifts is unsure by about that much, and those from the blank were mostly more negative than the measured ones.", "threshold_shift_of_all_cells_V": {"mean": -0.233, "standard_error": 0.067, "cells": 126, "mean_from_the_stack_with_no_layer": -0.027}, "r2SCAN": {"vacuum_step_hafnia_less_silica_eV": -0.766, "slab_gap_eV": 2.503, "highest_filled_state_shares": {"O": 0.96, "Si": 0.0, "Hf": 0.04, "Pa": 0.0}, "lowest_empty_state_shares": {"O": 0.13, "Si": 0.0, "Hf": 0.02, "Pa": 0.85}, "threshold_shift_V": -1.19, "largest_force_left_eV_per_angstrom": 0.169, "dopants": {"Pa": {"effective_coordination_number": 4.6, "oxygen_bond_angstrom": 2.138, "share_of_its_oxygens_on_Si": 0.17, "share_of_its_oxygens_on_Hf": 0.78}}, "Si_O_Si_bridges": 44, "oxygens_on_one_Si": 8, "O_O_bonds": 0}, "structure_from_the_learned_potentials": {"cell_angstrom": [10.5, 10.5, 28.0], "elements": "O O O O O Si O Si O O O O Si O Si O Si O Si O O O O Si O Si Si Si O Si O O O Si O Si Si O Si Si O O Si O O Si O Si O O O O O O O Si Si O O O O Si O O O O O O Si O O Si O O O O Hf O Hf Hf Hf Hf O O O O O O O Hf O O O O O O Hf O Hf Hf O O O O O O Hf O O O O Hf O Hf O O O Hf O Hf O O O O Hf O O O O O Hf Hf Hf O O Hf Hf O O Hf O Hf Hf Hf Pa O O O O O Pa O O O Pa Pa O O", "tags": "11101000101010011001111111101001000111111101001000110011101000000100001011211122222121222121112122121111212211212121222222112212221211111211211211111111111111", "positions_angstrom": [[3.555, 2.149, 9.584], [2.54, 7.809, 9.8], [4.468, 5.363, 13.772], [7.817, 4.798, 7.848], [8.8, 2.686, 11.381], [1.522, 1.25, 6.097], [5.402, 3.393, 7.591], [4.64, 0.647, 6.228], [7.845, 10.302, 13.856], [2.52, 8.545, 5.277], [4.278, 4.578, 9.668], [1.077, 5.396, 6.578], [4.119, 0.7, 9.159], [9.558, 6.74, 7.809], [8.636, 4.002, 6.692], [9.448, 1.113, 9.29], [2.005, 6.749, 10.86], [3.071, 0.876, 5.983], [10.462, 2.067, 8.451], [1.928, 6.316, 14.588], [2.816, 8.201, 18.948], [5.944, 6.684, 11.932], [7.401, 0.601, 10.862], [0.431, 4.36, 10.326], [10.0, 8.771, 13.511], [9.937, 7.374, 12.698], [5.952, 1.092, 11.309], [1.106, 8.886, 5.995], [8.531, 7.468, 11.898], [4.436, 5.568, 5.596], [0.708, 10.421, 5.534], [0.699, 2.945, 9.624], [4.964, 9.688, 5.595], [10.241, 6.297, 6.39], [1.336, 2.779, 5.492], [9.375, 10.258, 13.34], [4.549, 6.64, 12.763], [9.731, 0.292, 11.862], [4.198, 3.251, 10.596], [8.891, 1.193, 10.817], [3.218, 6.297, 11.839], [9.603, 5.0, 9.725], [2.011, 4.146, 6.124], [0.713, 7.251, 11.693], [1.316, 8.785, 7.621], [4.153, 4.334, 8.076], [3.248, 3.335, 11.899], [5.995, 3.208, 6.067], [0.04, 7.7, 5.612], [4.352, 5.691, 7.217], [1.64, 5.382, 10.072], [9.107, 7.743, 16.16], [7.597, 3.036, 5.961], [9.241, 5.176, 5.722], [2.844, 10.263, 9.048], [9.128, 3.856, 12.464], [7.46, 6.341, 11.442], [9.753, 3.099, 7.433], [7.521, 6.443, 9.804], [5.626, 4.54, 5.202], [3.855, 8.33, 7.516], [4.02, 8.399, 5.886], [4.667, 7.1, 5.15], [5.421, 1.825, 5.463], [1.115, 1.322, 7.642], [4.973, 0.166, 10.415], [2.792, 3.655, 7.477], [5.012, 0.698, 7.813], [2.661, 8.774, 8.538], [3.067, 4.83, 5.082], [5.461, 0.867, 12.83], [8.626, 5.834, 8.778], [5.757, 1.164, 16.119], [0.278, 9.33, 18.021], [2.43, 1.992, 22.916], [2.44, 5.725, 19.232], [4.137, 9.86, 18.84], [5.915, 5.647, 19.272], [7.68, 8.389, 22.49], [2.428, 5.803, 21.394], [0.68, 8.39, 22.492], [0.68, 3.139, 22.492], [7.68, 6.916, 21.102], [7.052, 6.121, 16.99], [0.679, 9.641, 20.907], [3.811, 10.457, 14.595], [0.68, 1.668, 21.102], [5.931, 7.244, 22.916], [0.68, 4.391, 20.909], [5.969, 10.469, 14.612], [9.428, 9.683, 22.863], [4.145, 7.997, 13.517], [10.231, 0.493, 14.52], [9.527, 6.268, 19.185], [9.429, 1.992, 22.915], [9.332, 0.833, 19.296], [4.18, 8.389, 22.493], [7.679, 1.666, 21.101], [0.672, 1.162, 18.407], [5.929, 5.803, 21.394], [1.148, 4.184, 15.757], [3.445, 3.3, 17.381], [3.633, 10.065, 16.962], [5.478, 8.281, 18.321], [2.429, 7.242, 22.918], [0.622, 3.125, 18.446], [5.929, 0.554, 21.391], [9.43, 7.242, 22.917], [7.94, 9.826, 17.083], [9.209, 3.311, 13.974], [4.178, 4.389, 20.91], [9.971, 9.618, 16.205], [7.679, 9.64, 20.906], [4.268, 6.624, 18.663], [4.178, 9.639, 20.908], [1.28, 2.551, 13.741], [2.427, 9.684, 22.866], [2.429, 0.554, 21.392], [0.68, 6.917, 21.103], [9.43, 0.554, 21.39], [5.929, 1.993, 22.916], [5.929, 4.435, 22.868], [5.882, 0.48, 19.128], [9.288, 4.619, 16.625], [7.679, 3.138, 22.492], [4.18, 1.667, 21.103], [2.477, 0.588, 19.219], [4.179, 6.916, 21.106], [7.677, 4.39, 20.909], [2.426, 4.434, 22.869], [6.97, 8.065, 16.903], [9.43, 5.803, 21.393], [7.653, 1.0, 18.227], [3.686, 2.609, 14.568], [9.584, 1.236, 16.844], [10.268, 6.068, 15.715], [3.691, 1.61, 16.326], [9.429, 4.432, 22.865], [1.005, 6.459, 17.284], [10.455, 2.452, 15.351], [5.93, 9.684, 22.865], [1.873, 4.402, 17.736], [0.838, 7.584, 18.918], [4.18, 3.138, 22.493], [7.966, 4.871, 18.394], [5.669, 2.675, 10.997], [9.875, 6.176, 13.766], [2.136, 10.338, 12.031], [7.962, 4.949, 12.12], [0.164, 4.304, 11.946], [2.506, 4.503, 13.822], [7.364, 2.943, 18.007], [3.831, 6.565, 16.748], [1.592, 1.399, 16.461], [3.227, 8.248, 15.493], [2.898, 1.166, 13.023], [1.297, 8.843, 15.564], [5.817, 8.625, 15.441]]}, "structure_after_r2SCAN": {"cell_angstrom": [10.5, 10.5, 28.0], "elements": "O O O O O Si O Si O O O O Si O Si O Si O Si O O O O Si O Si Si Si O Si O O O Si O Si Si O Si Si O O Si O O Si O Si O O O O O O O Si Si O O O O Si O O O O O O Si O O Si O O O O Hf O Hf Hf Hf Hf O O O O O O O Hf O O O O O O Hf O Hf Hf O O O O O O Hf O O O O Hf O Hf O O O Hf O Hf O O O O Hf O O O O O Hf Hf Hf O O Hf Hf O O Hf O Hf Hf Hf Pa O O O O O Pa O O O Pa Pa O O", "tags": "11101000101010011001111111101001000111111101001000110011101000000100001011211122222121222121112122121111212211212121222222112212221211111211211211111111111111", "positions_angstrom": [[3.609, 2.082, 9.661], [2.626, 7.743, 9.747], [4.861, 5.416, 13.732], [7.817, 4.798, 7.848], [8.77, 2.71, 11.487], [1.522, 1.25, 6.097], [5.402, 3.393, 7.591], [4.64, 0.647, 6.228], [8.305, 10.627, 13.895], [2.52, 8.545, 5.277], [4.329, 4.516, 9.678], [1.077, 5.396, 6.578], [4.175, 0.65, 9.192], [9.558, 6.74, 7.809], [8.636, 4.002, 6.692], [9.459, 1.158, 9.336], [2.224, 6.742, 10.912], [3.071, 0.876, 5.983], [10.462, 2.067, 8.451], [2.468, 6.485, 14.738], [3.772, 8.325, 19.088], [6.224, 6.857, 11.952], [7.588, 0.492, 11.0], [0.495, 4.383, 10.336], [10.332, 8.951, 13.487], [10.257, 7.498, 12.789], [6.097, 1.018, 11.252], [1.106, 8.886, 5.995], [8.848, 7.48, 11.985], [4.436, 5.568, 5.596], [0.708, 10.421, 5.534], [0.727, 2.969, 9.606], [4.964, 9.688, 5.595], [10.241, 6.297, 6.39], [1.336, 2.779, 5.492], [9.835, 10.486, 13.417], [4.859, 6.752, 12.784], [10.07, 0.512, 11.898], [4.341, 3.178, 10.607], [9.013, 1.232, 10.905], [3.506, 6.432, 11.88], [9.699, 5.042, 9.68], [2.011, 4.146, 6.124], [0.999, 7.324, 11.767], [1.316, 8.785, 7.621], [4.153, 4.334, 8.076], [3.53, 3.262, 12.007], [5.995, 3.208, 6.067], [0.04, 7.7, 5.612], [4.352, 5.691, 7.217], [1.79, 5.34, 10.223], [9.96, 8.074, 16.233], [7.597, 3.036, 5.961], [9.241, 5.176, 5.722], [2.876, 10.24, 9.093], [9.231, 3.866, 12.538], [7.719, 6.42, 11.518], [9.753, 3.099, 7.433], [7.655, 6.491, 9.88], [5.626, 4.54, 5.202], [3.855, 8.33, 7.516], [4.02, 8.399, 5.886], [4.667, 7.1, 5.15], [5.421, 1.825, 5.463], [1.115, 1.322, 7.642], [5.164, 0.082, 10.324], [2.792, 3.655, 7.477], [5.012, 0.698, 7.813], [2.661, 8.774, 8.538], [3.067, 4.83, 5.082], [5.588, 0.84, 12.771], [8.626, 5.834, 8.778], [6.26, 1.375, 15.923], [1.222, 9.509, 18.132], [3.455, 2.099, 23.016], [3.425, 5.823, 19.311], [5.14, 9.996, 18.934], [6.883, 5.791, 19.358], [8.705, 8.496, 22.589], [3.454, 5.91, 21.494], [1.705, 8.497, 22.591], [1.705, 3.246, 22.591], [8.705, 7.023, 21.201], [8.053, 6.391, 17.131], [1.704, 9.748, 21.006], [4.215, 10.495, 14.722], [1.706, 1.775, 21.201], [6.956, 7.351, 23.015], [1.705, 4.498, 21.008], [6.41, 10.593, 14.509], [10.453, 9.79, 22.962], [4.609, 8.062, 13.674], [10.793, 0.707, 14.541], [10.523, 6.315, 19.287], [10.454, 2.099, 23.015], [10.375, 0.92, 19.425], [5.206, 8.496, 22.592], [8.704, 1.774, 21.201], [1.677, 1.306, 18.573], [6.954, 5.91, 21.493], [1.898, 4.316, 15.895], [4.13, 3.336, 17.424], [4.462, 10.095, 17.086], [6.412, 8.42, 18.374], [3.454, 7.35, 23.017], [1.481, 3.269, 18.548], [6.954, 0.661, 21.49], [10.455, 7.349, 23.016], [8.778, 10.044, 17.269], [9.411, 3.373, 14.068], [5.203, 4.496, 21.01], [10.824, 9.969, 16.36], [8.704, 9.747, 21.005], [5.208, 6.765, 18.759], [5.203, 9.746, 21.008], [1.572, 2.907, 13.854], [3.452, 9.791, 22.965], [3.454, 0.661, 21.492], [1.705, 7.024, 21.202], [10.455, 0.661, 21.49], [6.954, 2.1, 23.016], [6.954, 4.542, 22.967], [6.844, 0.615, 19.242], [10.105, 4.716, 16.554], [8.704, 3.246, 22.591], [5.205, 1.774, 21.202], [3.489, 0.755, 19.315], [5.204, 7.023, 21.205], [8.702, 4.497, 21.008], [3.452, 4.541, 22.968], [7.83, 8.326, 16.86], [10.455, 5.91, 21.492], [8.666, 1.183, 18.474], [3.966, 2.625, 14.613], [10.232, 1.541, 16.95], [11.078, 6.392, 15.79], [4.29, 1.625, 16.381], [10.454, 4.539, 22.964], [1.901, 6.731, 17.372], [10.759, 2.914, 15.5], [6.955, 9.792, 22.964], [2.684, 4.57, 17.838], [1.793, 7.793, 19.063], [5.205, 3.246, 22.592], [8.842, 5.078, 18.51], [5.845, 2.591, 10.855], [10.336, 6.371, 13.94], [2.504, 10.378, 12.066], [8.113, 5.025, 12.253], [0.203, 4.308, 11.939], [2.976, 4.54, 13.916], [8.312, 3.128, 18.25], [4.693, 6.707, 16.854], [2.22, 1.245, 16.602], [3.831, 8.312, 15.675], [3.015, 1.128, 13.282], [1.95, 9.03, 15.514], [6.546, 8.819, 15.47]]}, "run_times": ["melt and quench of 2 cells with the learned potential PET-MAD, 64 runs (158 atoms): 2,570 to 5,644 s each on 4 vCPUs (AMD EPYC, Intel Xeon).", "r²SCAN relaxation, 128 runs (158 atoms): 248 to 4,506 s each on 16 vCPUs (AMD EPYC, Intel Xeon).", "HSE06 single point, 4 runs (158 atoms): 393 to 903 s each on 16 vCPUs (AMD EPYC, Intel Xeon)."]}